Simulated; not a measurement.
{"formula": "BaPbSi2O6", "space_group": "Cmcm", "property": "pair of antisites", "of": {"defect": "Ba and Pb on each other's sites", "charge": 0}, "method": {"name": "r²SCAN supercell, relaxed in a fixed cell", "program": "dft", "known_error": "It wasn't checked against measurement; in our tests larger cells changed it by up to 0.52 eV, and may change it by more where the two atoms aren't neighbours or leave their sites."}, "notes": ["Two nearby atoms of unlike elements, from among Ba, Pb and Si, were exchanged in a supercell of 80 atoms that repeats every 11.0 Å, and all atoms were relaxed in the fixed cell.", "Only the neutral defect was calculated, though in a crystal with a gap a charged one may cost less.", "The values leave out spin–orbit coupling.", "The remaining notes are on the crystal's structure and ground state.", "The gap in r²SCAN is typically 20 to 30% too narrow, by our tests.", "With spin–orbit coupling a gap in r²SCAN is usually too narrow, so it needn't be nearer the real one than the gap without."], "structure": {"cell": {"a": 5.527, "b": 15.481, "c": 7.326}, "sites": [["Ba", "4c", 0, 0.281, 0.25], ["Pb", "4c", 0, 0.5743, 0.25], ["Si", "8f", 0, 0.1043, 0.5298], ["O", "4a", 0, 0, 0], ["O", "4c", 0, 0.876, 0.25], ["O", "16h", 0.2422, 0.1476, 0.0504]], "relaxed_in": "r²SCAN", "starting_structure": "a measured one from the Crystallography Open Database"}, "values": {"energy_to_exchange_two_nearby_atoms_eV": 1.16}, "ground_state": {"method": "r²SCAN", "program": "dft", "energy_above_hull_meV_per_atom": 0, "magnetic_order": "none"}, "notes_on_the_results": {"notes": ["The cheapest pair is Ba–Pb (4.29 Å), whose exchange takes 1.16 eV.", "The mean distance to the atoms that were nearest to each site goes from 2.91 to 2.94 Å with Pb on Ba's site (10 O, which end at 2.51 to 3.68 Å) and from 2.33 to 2.61 Å with Ba on Pb's site (4 O). Those atoms are each site's nearest before the swap, and needn't be so afterwards. The distances that shorten by 0.4 Å or more, to under 3.6 Å, are 2 O–Pb from 4.13 to 3.54 Å, 2 O–O from 3.66 to 3.19 Å and 1 O–O from 3.96 to 3.50 Å.", "The crystal's gap in r²SCAN is 4.41 eV, and the swap leaves no level deep in it, and no free electrons or holes. Its filled levels lie up to about 0.1 eV above the valence band.", "One Ba lies 7.0 Å away, about as far as the supercell reaches, yet its bond to one O, which is 5.8 Å from the defect, goes from 2.89 to 3.12 Å. So the distortion may be that of the defect and its copies together, and a lone one's may differ. A learned potential (PET-OMat) gave DFT its first guesses, and found no other low minimum by pushing the atoms around this pair, leaving aside any in which it goes back. Also relaxed: Ba–Pb (4.54 Å), 0.07 eV higher; Ba–Pb (4.23 Å), 0.12 eV higher. Further pairs were relaxed only with that potential, which puts Pb–Si (3.47 Å), Ba–Si (3.66 Å) and Ba–Si (3.42 Å) higher, though it can misrank them."]}, "run_times": {"this_property": ["The learned potential PET-OMat, relaxations of a supercell with an antisite pair (80 atoms, 6 defect positions): 4.0 min on 16 vCPUs (Intel Xeon).", "r²SCAN relaxation in a fixed cell, 5 runs (80 atoms, 9 k-points): from 19 s (6 steps) to 92 s (10 steps) on 16 vCPUs, summing to 4.6 min.", "r²SCAN single point, 12 runs (80 atoms): from 14 s (12 k-points) to 68 s (9 k-points, spin-polarised) on 16 vCPUs, summing to 6.7 min.", "r²SCAN single point, 2 runs (20 atoms): 24 s (36 k-points) and 28 s (48 k-points) on 4 vCPUs (Intel Xeon).", "Together these used 4.1 vCPU-hours.", "Its runs, timed or not, include those on the perfect crystal."]}}